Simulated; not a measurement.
{"material": "amorphous Ge₄₂Se₅₈", "family": "selector and phase-change alloys", "design": {"base": "Se", "second": "Ge", "second_percent": 42, "third": null, "third_percent": 0, "fourth": null, "fourth_percent": 0}, "nominal_atomic_percent": {"Ge": 42.0, "Se": 58.0}, "method": "One cell of this glass, which learned potentials quenched from the melt and DFT then relaxed. One cell's values scatter about the glass's. The melts were cooled under a load, which was chosen to bring six trial glasses near their measured densities. So fast a quench leaves more disorder than a real glass has, and the composition may really crystallise or unmix. VASP then calculated the cells in r²SCAN+rVV10 at one k-point, without spin. A cell counts as relaxed if no force is over 0.15 eV/Å. A learned potential proposes how the ions follow a strain or a field, and directions in which it slides are pinned. That can leave one cell's modulus a fifth too high. The moduli are Voigt's averages, an upper bound. Neighbours are counted within 0.4 Å of the sum of their covalent radii but not across four-membered rings, and their means are over the atoms. The mean bond length averages each kind of bond's median. The formation energy is from the elements' crystals and molecules, whose runs had their own cutoff and k-meshes, with no correction. The electrons' responses are plain r²SCAN's. The spectrum is of independent electrons on a finer mesh, with the empty bands raised by HSE06's shift. Tauc's line is fitted where α is 100,000 to 400,000 per cm. The index is at 1550 nm, from that spectrum alone. The index leaves out the defects' absorption, below the Tauc gap or under 0.25 eV in r²SCAN. A nearly gapless cell's index can be a fifth from the others'.", "check_against_measurements": {"summary": "Against measurements on chalcogenide films and glasses, this method's mean error, and its root-mean-square error in a change, were: density 3% low and 4% (32 cases, and 1 with no value); Young's modulus 14% low and 20% (32 cases); index 7% high and 11% (18 cases); dielectric constant κ 4% high and 24% (8 cases, and 2 with no value); Tauc gap 22% low and 29% (27 cases). Over amorphous materials of all sorts, they were 1% high and 2% for 50 bond lengths, and 1% high and 13% for 53 coordination numbers. Between like materials the Tauc gap did no better than predicting no change. There were too few cases to judge dielectric constant κ. No formation energy or thermal conductivity was compared.", "properties": {"density": {"bar": "met", "least_change_taken_as_resolved": "10%"}, "Young's modulus": {"bar": "missed, with an error in a change of 20%, against a bar of 13% and 44% for predicting no change", "least_change_taken_as_resolved": "22%"}, "refractive index": {"bar": "missed, with an error in a change of 11%, against a bar of 3.5% and 22% for predicting no change", "least_change_taken_as_resolved": "13%"}, "mean bond length": {"bar": "missed, with an error in a change of 2.7% among films, against a bar of 2% and 22% for predicting no change", "least_change_taken_as_resolved": "4%"}, "mean coordination number": {"bar": "missed, with an error in a change of 13% (15% among films), against a bar of 10% and 69% for predicting no change", "least_change_taken_as_resolved": "17%"}}, "failed": {"Tauc gap, between like materials": "an error in a change of 29%, against a bar of 9% and 24% for predicting no change"}}, "atoms_in_the_cell": {"Ge": 42, "Se": 58}, "density_g_per_cm3": 4.52, "youngs_modulus_gpa": 22.357, "mean_coordination": 2.8, "mean_bond_length_angstrom": 2.431, "formation_energy_ev_per_atom": -0.164, "bulk_modulus_gpa": 17.487, "shear_modulus_gpa": 8.686, "failures": [], "structure_from_the_learned_potential": {"cubic_cell_side_angstrom": 13.992, "positions_angstrom": {"Ge": [[3.658, 9.818, 1.884], [2.647, 2.287, 9.058], [1.038, 1.789, 3.74], [3.067, 5.771, 10.049], [10.274, 10.85, 4.977], [13.306, 11.456, 10.542], [11.49, 6.897, 0.129], [7.107, 10.732, 3.597], [4.424, 2.917, 12.031], [5.134, 5.201, 3.487], [8.256, 13.652, 8.825], [10.221, 13.334, 12.433], [6.44, 4.96, 0.356], [9.027, 0.526, 3.524], [2.671, 4.465, 3.116], [13.256, 13.324, 0.328], [0.221, 13.805, 10.164], [6.805, 7.155, 2.597], [12.73, 5.499, 11.62], [3.591, 2.469, 5.612], [0.839, 10.261, 13.638], [4.216, 10.299, 10.967], [7.174, 1.437, 0.656], [0.907, 11.59, 3.098], [7.04, 10.179, 10.813], [7.487, 2.737, 5.877], [9.235, 7.318, 11.46], [10.788, 1.806, 8.316], [13.121, 6.297, 3.489], [5.577, 6.568, 10.901], [1.145, 8.843, 5.347], [6.496, 12.923, 13.011], [13.406, 9.127, 11.847], [10.194, 5.434, 8.826], [1.519, 9.648, 8.836], [10.887, 3.43, 5.027], [13.063, 1.646, 11.413], [0.428, 3.738, 11.203], [2.71, 8.167, 3.547], [8.063, 8.017, 8.22], [11.6, 13.385, 7.78], [6.667, 11.369, 6.982]], "Se": [[4.799, 6.513, 1.034], [8.304, 11.434, 12.683], [2.352, 0.816, 10.849], [0.946, 3.979, 8.872], [6.976, 0.787, 4.655], [5.432, 11.65, 4.957], [8.53, 9.113, 4.518], [4.398, 7.179, 4.815], [6.998, 6.056, 8.978], [1.6, 8.306, 10.789], [13.989, 9.816, 1.883], [6.846, 8.127, 12.3], [12.706, 1.576, 13.788], [1.401, 6.499, 2.365], [8.979, 11.907, 6.929], [3.562, 1.202, 3.687], [11.54, 11.803, 13.874], [10.329, 8.695, 13.192], [5.947, 13.02, 8.496], [2.42, 4.723, 12.285], [5.423, 3.956, 6.118], [0.49, 11.138, 5.394], [11.336, 7.432, 2.429], [4.615, 3.493, 9.55], [6.094, 9.878, 1.595], [8.731, 4.328, 4.655], [1.843, 4.081, 5.402], [2.464, 8.242, 7.206], [9.205, 9.363, 9.841], [13.754, 0.565, 7.968], [13.328, 10.383, 8.344], [10.933, 1.024, 4.87], [9.11, 12.128, 3.026], [6.216, 13.402, 1.342], [8.41, 5.766, 1.228], [7.191, 1.127, 12.281], [5.522, 2.984, 1.285], [6.076, 9.161, 7.645], [13.274, 7.3, 5.605], [13.555, 13.527, 2.721], [8.249, 2.23, 8.122], [3.058, 0.886, 7.232], [4.426, 12.486, 12.09], [13.76, 6.896, 13.351], [12.563, 3.952, 3.402], [9.852, 7.183, 6.986], [10.96, 2.57, 10.617], [10.91, 4.837, 13.082], [11.113, 12.431, 10.162], [6.52, 4.506, 12.025], [3.163, 12.04, 2.525], [2.891, 11.505, 9.258], [9.357, 1.748, 1.515], [11.763, 3.794, 7.224], [1.306, 12.64, 13.405], [12.087, 6.798, 9.761], [3.035, 9.23, 13.67], [1.358, 3.133, 1.653]]}}, "structure_relaxed_by_dft": {"cubic_cell_side_angstrom": 14.101, "positions_angstrom": {"Ge": [[3.819, 10.16, 1.889], [2.567, 2.379, 9.07], [0.959, 2.188, 3.7], [2.98, 5.905, 10.049], [10.246, 10.917, 5.138], [13.431, 11.454, 10.656], [11.434, 6.942, 0.212], [7.14, 10.686, 3.637], [4.383, 2.986, 12.012], [5.286, 5.431, 3.414], [7.957, 13.695, 8.965], [10.37, 13.359, 12.578], [6.547, 4.819, 0.283], [9.004, 0.383, 3.73], [2.808, 4.857, 2.975], [13.43, 13.446, 0.34], [0.168, 13.879, 10.298], [7.256, 6.953, 2.475], [12.789, 5.537, 11.766], [3.568, 2.657, 5.535], [0.91, 10.367, 13.752], [4.35, 10.555, 11.208], [7.264, 1.425, 0.817], [1.021, 11.833, 3.104], [7.222, 10.298, 10.79], [7.448, 2.618, 6.01], [9.273, 7.288, 11.54], [10.818, 1.663, 8.472], [13.281, 6.345, 3.208], [5.54, 6.667, 10.957], [1.256, 8.996, 5.277], [6.714, 13.07, 13.114], [13.507, 9.108, 12.059], [10.224, 5.338, 8.876], [1.515, 9.561, 8.956], [10.934, 3.163, 5.096], [13.181, 1.653, 11.544], [0.417, 3.816, 11.343], [2.967, 8.472, 3.545], [8.14, 7.999, 8.31], [11.579, 13.33, 7.94], [6.596, 11.416, 7.016]], "Se": [[5.159, 6.598, 0.968], [8.459, 11.488, 12.798], [2.321, 0.845, 10.832], [0.892, 4.123, 8.992], [6.906, 0.663, 4.782], [5.423, 11.6, 4.927], [8.574, 9.143, 4.684], [4.773, 7.476, 4.692], [6.964, 6.079, 9.034], [1.519, 8.132, 10.874], [0.107, 9.999, 1.925], [6.864, 8.27, 12.278], [12.842, 1.582, 13.922], [1.892, 6.907, 2.165], [8.901, 11.964, 7.166], [3.513, 1.323, 3.677], [11.756, 11.849, 14.002], [10.352, 8.716, 13.229], [5.697, 13.223, 8.23], [2.466, 4.846, 12.327], [5.474, 3.981, 6.143], [0.784, 11.371, 5.412], [11.144, 7.447, 2.456], [4.616, 3.464, 9.541], [6.22, 9.983, 1.57], [8.78, 4.123, 4.811], [1.93, 4.404, 5.238], [2.573, 8.386, 7.212], [9.382, 9.302, 9.894], [13.703, 0.469, 8.07], [13.459, 10.372, 8.441], [10.876, 0.713, 5.134], [9.119, 12.128, 3.121], [6.33, 13.443, 1.353], [8.621, 5.338, 1.182], [7.486, 1.18, 12.55], [5.533, 2.942, 1.332], [6.134, 9.196, 7.791], [13.374, 7.711, 5.336], [13.734, 13.751, 2.721], [8.211, 2.121, 8.268], [2.75, 1.121, 7.105], [4.722, 12.879, 11.942], [13.772, 6.908, 13.581], [12.393, 3.902, 3.482], [9.847, 7.058, 7.015], [11.024, 2.484, 10.755], [10.981, 4.853, 13.195], [11.158, 12.341, 10.286], [6.504, 4.53, 12.032], [3.23, 12.398, 2.406], [2.738, 11.492, 9.604], [9.422, 1.674, 1.785], [11.768, 3.617, 7.319], [1.347, 12.754, 13.45], [12.08, 6.775, 9.868], [3.192, 9.489, 13.754], [1.472, 3.461, 1.598]]}}, "run_times": ["melt and quench on a learned NEP in LAMMPS, and an anneal on PET-MAD-S 1.6, 6 runs (100 atoms): 879 to 1,271 s each on 4 vCPUs (AMD EPYC).", "r²SCAN+rVV10 relaxation in VASP, 6 runs (100 atoms): 599 to 1,491 s each on 16 vCPUs (AMD EPYC, Intel Xeon).", "r²SCAN response to a field in VASP, 4 runs (100 atoms): 952 to 1,137 s each on 16 vCPUs (Intel Xeon).", "r²SCAN+rVV10 force constants in VASP, 4 runs (100 atoms): 426 to 960 s each on 16 vCPUs (AMD EPYC, Intel Xeon).", "r²SCAN+rVV10 elastic constants in VASP, 6 runs (100 atoms): 595 to 1,159 s each on 16 vCPUs (AMD EPYC, Intel Xeon).", "HSE06 levels in VASP, 4 runs (100 atoms): 144 to 221 s each on 16 vCPUs (AMD EPYC, Intel Xeon).", "r²SCAN optical spectrum in VASP, 4 runs (100 atoms): 330 to 411 s each on 16 vCPUs (Intel Xeon)."]}